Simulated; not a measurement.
{"formula": "TiTa5", "space_group": "Cmmm", "property": "magnetic moments under pressure", "method": {"name": "r²SCAN, from cells of slightly less and more volume with the shape and atoms relaxed, at 0 K", "program": "dft", "known_error": "In our tests of r²SCAN on three strongly magnetic metals, the net moment's fall with pressure was within 12% of the measured one in two of them, but three times too small in YFe₂, and in 29 crystals whose d ln m/d ln V was 1 or more, another meta-GGA found no magnetic order in half, and typically differed by a factor of two in the rest."}, "notes": ["The values leave out spin–orbit coupling."], "caution": "The crystal's structure or ground state is in some doubt; see the notes after the results.", "values": {"log_moment_slope_with_log_volume": 9.65, "hydrostatic_bulk_modulus_GPa": 179}, "structure": {"cell": {"a": 4.635, "b": 13.982, "c": 3.316}, "sites": [["Ti", "2a", 0, 0, 0], ["Ta", "2c", 0.5, 0, 0.5], ["Ta", "4i", 0, 0.3354, 0], ["Ta", "4j", 0, 0.1682, 0.5]], "relaxed_in": "r²SCAN", "starting_structure": "a calculated one from the Alexandria database"}, "ground_state": {"method": "r²SCAN", "program": "dft", "energy_above_hull_meV_per_atom": 44, "magnetic_order": "antiferromagnetic"}, "notes_on_the_results": {"notes": ["With 2% less and more volume (steps of 0.02 in ln V), and the shape and atoms relaxed, in the same magnetic order, the pressure changes by +3.72 and −3.45 GPa, which is a bulk modulus of 179 GPa. Each 1% of volume changes a by 0.33%, b by 0.35% and c by 0.32%.", "The integral of the spin density's size, which is 0.23 μB per atom, changes by −21.24% when squeezed and by +17.37% when stretched, so d ln m/d ln V is 9.65.", "The remaining notes are on the crystal's structure and ground state.", "Only some starts reach its moments, and DFT often gives such a metal moments that the real one lacks, so this one's may not be real."]}, "run_times": {"this_property": ["r²SCAN relaxation in a fixed cell, 9 runs (12 atoms, 432 k-points, spin-polarised): from 36 s (2 steps) to 71 s (4 steps) on 16 vCPUs (AMD EPYC), summing to 7.5 min."]}}